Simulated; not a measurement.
{"formula": "CrV2Te3Se", "space_group": "Cm", "property": "plasma frequency and Fermi velocity", "method": {"name": "r²SCAN", "program": "The DFT code and BoltzTraP2 26.3.1", "known_error": "In our tests on 28 metals, its plasma frequencies missed the measured ones by 13% in the median and were mostly too high, most of all in the magnets Fe and FeSn, at 1.7 and 2.6 times the measured."}, "notes": ["BoltzTraP2 interpolated the bands from 952 irreducible k-points. The sums over the Fermi surface are at 300 K, without spin–orbit coupling. The plasma frequency is Drude's, unscreened. All electrons are taken to have one mean free path λ, which isn't calculated. Correlations that make electrons heavier are left out.", "These are the figures of the magnetic order that is given, and can change much with that order.", "The remaining notes are on the crystal's structure and ground state.", "Without a U, r²SCAN can turn an insulating sulfide or selenide with moments into a metal, as r²SCAN did GaV₄S₈ in our tests, though most such metals had no gap in HSE06 either.", "r²SCAN can give a metal moments that are too large, or that the real one lacks, and can choose the wrong order."], "caution": "Some of these results are doubtful; see the notes after them.", "values": {"plasma_frequency_eV": 0.93, "rms_fermi_velocity_1e5_m_per_s": 1.7, "resistivity_times_mean_free_path_1e-16_ohm_m2": 130, "lowest_plasma_frequency_eV": 0.53, "highest_plasma_frequency_eV": 1.14, "resistivity_times_mean_free_path_along_best_axis_1e-16_ohm_m2": 80.7, "resistivity_times_mean_free_path_along_worst_axis_1e-16_ohm_m2": 359, "spin_polarisation_of_current_percent": 78}, "structure": {"cell": {"a": 13.878, "b": 3.883, "c": 6.907, "beta": 117.93}, "sites": [["Cr", "2a", 0, 0, 0], ["V", "2a", 0.2766, 0, 0.2682], ["V", "2a", 0.5154, 0, 0.5316], ["Te", "2a", 0.1387, 0, 0.8185], ["Te", "2a", 0.3776, 0, 0.7229], ["Te", "2a", 0.6335, 0, 0.2969], ["Se", "2a", 0.8981, 0, 0.2459]], "relaxed_in": "r²SCAN", "starting_structure": "a calculated one, made by putting other elements into a structure from the Materials Project or the Crystallography Open Database and relaxing it with the learned potential PET-OMat"}, "ground_state": {"method": "r²SCAN", "program": "dft", "energy_above_hull_meV_per_atom": 38, "magnetic_order": "ferromagnetic"}, "notes_on_the_results": {"notes": ["The plasma frequency is 1.14 eV along a, 1.02 along b and 0.53 normal to the ab plane, with a root mean square of 0.93.", "The resistivity times λ is 80.7 × 10⁻¹⁶ Ω m² along b, 127 at 4° from a and 359 at 4° from the normal to the ab plane, with a harmonic mean of 130.", "The mean plasma frequency is 0.88 eV for the majority spin and 0.31 eV for the minority spin, which add in squares. In these sums the two spins have 0.26 and 0.01 states per eV and atom, with root-mean-square velocities of 1.62 and 4.01 × 10⁵ m/s. With one relaxation time, the current's spin polarisation is 78%, in favour of the majority spin.", "In this method it has few carriers, whose number rests on a slight overlap of the bands, so these figures are only rough."]}, "run_times": {"this_property": ["r²SCAN single point with band energies, 6 runs (7 atoms, 640 k-points, spin-polarised): from 38 s (bands at 137 k-points) to 80 s (bands at 476 k-points) on 16 vCPUs (AMD EPYC), summing to 5.6 min.", "BoltzTraP2, band interpolation and Boltzmann transport, 3 runs (7 atoms, 8 bands): from 4 s (137 irreducible k-points) to 6 s (952 irreducible k-points) on 4 vCPUs (AMD EPYC), summing to 14 s.", "Together these used 90 vCPU-minutes."]}}